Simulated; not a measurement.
{"formula": "NaBa2PuO6", "space_group": "Fm-3m", "property": "magnetic ground state among collinear orders", "method": {"name": "r²SCAN+U (U = 1 eV on Pu)", "program": "dft", "known_error": "Our tests don't give its error for the magnetic order of a compound of Np or Pu, and it can choose the wrong order, or give one to a crystal that really has none."}, "notes": ["The moments are spins alone, and a site's is that within a sphere whose radius is about 0.4 of its atom's shortest bond.", "The values with spin–orbit coupling rest on a further run, with no atom moved and the spins started along c. All the others leave it out. A small change in an actinide's spin doesn't show that the coupling matters little.", "The moments on plutonium are the spins alone, without the orbital moment, which opposes the spin and is usually as large or larger. The real moments on plutonium, and their order, may be quite different, or they may vanish.", "With spin–orbit coupling a gap in r²SCAN+U is usually too narrow, so it needn't be nearer the real one than the gap without."], "caution": "Some of these results are doubtful; see the notes after them.", "values": {"magnetic_order": "antiferromagnetic", "kind_of_order_is_decided_in_this_method": true, "net_moment_μB_per_formula_unit": 0.0, "site_moments_μB": {"Pu": [1.22, -1.22], "O": [0.07, -0.07]}, "with_spin_orbit": {"sizes_of_spin_moments_μB": {"Pu": 1.11}}, "without_it_on_the_same_k_points": {"sizes_of_spin_moments_μB": {"Pu": 1.22}}, "list_of_orders": [{"order": "the ground state's order (spins opposed in 2/3 of the Pu–Pu pairs at 6.03 Å)", "energy_meV_per_magnetic_atom": -1.2}, {"order": "spins opposed in half of the Pu–Pu pairs at 6.03 Å", "energy_meV_per_magnetic_atom": -0.7}, {"order": "parallel spins", "energy_meV_per_magnetic_atom": 0}, {"order": "no moments", "energy_meV_per_magnetic_atom": 938}]}, "structure": {"cell": {"a": 8.522}, "sites": [["Na", "4a", 0, 0, 0], ["Ba", "8c", 0.25, 0.25, 0.25], ["Pu", "4b", 0.5, 0.5, 0.5], ["O", "24e", 0.2663, 0, 0]], "relaxed_in": "r²SCAN+U (U = 1 eV on Pu)", "starting_structure": "a guess, made by putting other elements into another crystal's structure, and relaxing or resizing it with learned potentials"}, "ground_state": {"method": "r²SCAN+U", "program": "dft", "energy_above_hull_meV_per_atom": 12}, "notes_on_the_results": {"notes": ["By their coarse meshes of k-points, the list's energies can be several meV off.", "The crystal lies 12 meV per atom above another structure of this formula, one from Alexandria in space group P2_1/c.", "Spins are opposed in 2/3 of the Pu–Pu pairs at 6.03 Å and in none at 8.52 Å. The spins form alternating (100) layers, 4.3 Å apart. With its spins parallel, the net moment is 1.00 μB per formula unit, which counts the spin outside the spheres too.", "This is the lowest state found from four collinear starts. The list's distances and energies, per Pu, are from rougher runs with fewer k-points, on the structure relaxed from parallel spins. With the full k-points, and relaxed only where that promised a gain, this state lies 1.0 meV per Pu below parallel spins. Relaxing this order promised next to no gain, so its structure is the one to which the parallel start relaxed. In the list, the state at +938 is a metal.", "The electrons with a U may settle in several states, and this is the lowest that a search found in this cell."]}}